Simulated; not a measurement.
{"formula": "TlBiP2S7", "space_group": "P2_1/c", "property": "relaxed structure and formation energy", "method": {"name": "r²SCAN", "program": "dft", "known_error": "On compounds other than oxides and halides in our tests, it missed measured formation enthalpies by 0.06 eV per atom and volumes by 1.6% on average. Its competing phases and elements may have used any of our builds. Put on one zero, their energies agreed within 0.13 meV per atom in nine of ten, but about one magnetic run in fifty ended in another state."}, "notes": ["A learned potential took the relaxation's first steps, and DFT finished it. No distortion of lower symmetry was looked for, except any that an order of spins or orbitals brings, so the crystal may be unstable against one.", "The values with spin–orbit coupling rest on a further run, with no atom moved. All the others leave it out. In our tests on four compounds of Pb, formation energies lay 0.12 eV per atom below measured enthalpies on average without the coupling, and 0.03 below with it.", "The hull is built from a list of measured and predicted phases of these elements, in the same method. Most of those were relaxed by a learned potential and then loosely by DFT, which in a few left the potential's cell as it was.", "Without spin–orbit coupling, which lowers free atoms of Tl, Pb, Bi and Po, the cohesive energy is too high.", "A label such as P1 counts that element's sites, in the structure's order.", "Our list of phases has no other structure of this formula, so none was compared.", "Without spin–orbit coupling, the gap in r²SCAN of a compound of Pb, Bi or Po can be far wider than the real one, as it is in PbTe and Bi₂Te₃.", "With spin–orbit coupling a gap in r²SCAN is usually too narrow, so it needn't be nearer the real one than the gap without."], "caution": "Some of these results are doubtful; see the notes after them.", "values": {"formation_energy_eV_per_atom": -0.412, "energy_above_hull_meV_per_atom": 0, "cohesive_energy_eV_per_atom": 3.3, "band_gap_eV": 2.49, "gap_is_direct": false, "least_direct_gap_eV": 2.58, "density_g_per_cm3": 4.21, "volume_Å3_per_atom": 25.09, "magnetic_order": "none", "formation_energy_with_spin_orbit_eV_per_atom": -0.363, "band_gap_with_spin_orbit_eV": 1.85, "least_direct_gap_with_spin_orbit_eV": 1.85, "dimensions_of_bonding": 3, "is_polar": false, "nearest_neighbours_Å": {"P–S": 2.01, "Bi–S": 2.79, "Tl–S": 3.27}, "neighbours": {"Tl": "8 S at 3.27 to 3.57 Å [2 more S at 4.06 to 4.11 Å]", "Bi": "7 S at 2.79 to 3.05 Å [1 more S at 3.46 Å]", "P1 and P2": "4 S at 2.01 to 2.13 Å", "S1, S3 and S5": "1 P at 2.01 to 2.04 Å, 1 Bi at 2.81 to 3.05 Å and 2 Tl at 3.27 to 3.41 Å", "S2": "1 P at 2.04 Å, 1 Bi at 2.79 Å (P–S–Bi 91°) and 1 Tl at 3.46 Å", "S4": "2 P at 2.13 Å (112° apart) and 1 Tl at 3.57 Å", "S6": "1 P at 2.03 Å and 2 Bi at 2.87 and 3.04 Å", "S7": "1 P at 2.03 Å and 1 Bi at 2.86 Å (P–S–Bi 90°)"}, "lowest_mixture_of_other_formulas": [{"formula": "BiPS4", "space_group": "Ibca", "share_of_atoms": 0.545, "formation_energy_eV_per_atom": -0.375, "structure_is_from": "the Materials Project"}, {"formula": "Tl2P2S6", "space_group": "Immm", "share_of_atoms": 0.455, "formation_energy_eV_per_atom": -0.421, "structure_is_from": "the Materials Project"}], "energy_above_that_mixture_meV_per_atom": -16}, "measured": ["Measured at an unlisted temperature: a = 9.503 Å, b = 12.290 Å, c = 9.077 Å and β = 90.56° (Gave et al., Inorganic Chemistry, 2007; COD 4307992). The relaxed volume is 4.2% larger. In the measured cell, the relaxed fractional coordinates put every atom within 0.10 Å of its measured place.", "Measured: volume 24.09 Å³/atom (273 K, diffraction)."], "structure": {"cell": {"a": 9.602, "b": 12.521, "c": 9.184, "beta": 90.68}, "sites": [["Tl", "4e", 0.1166, 0.1868, 0.1168], ["Bi", "4e", 0.3433, 0.6374, 0.6304], ["P", "4e", 0.2226, 0.6054, 0.9836], ["P", "4e", 0.3208, 0.0356, 0.8011], ["S", "4e", 0.1169, 0.707, 0.1125], ["S", "4e", 0.126, 0.5558, 0.7969], ["S", "4e", 0.1707, 0.5308, 0.4278], ["S", "4e", 0.2464, 0.0475, 0.582], ["S", "4e", 0.3472, 0.1915, 0.848], ["S", "4e", 0.4069, 0.674, 0.9327], ["S", "4e", 0.4983, 0.5517, 0.3128]], "relaxed_in": "r²SCAN", "before_relaxation": {"source": "a measured one from the Crystallography Open Database", "space_group": "P2_1/c", "cell": {"a": 9.503, "b": 12.29, "c": 9.077, "beta": 90.56}, "sites": [["Tl", "4e", 0.1187, 0.1896, 0.123], ["Bi", "4e", 0.3411, 0.6378, 0.6199], ["P", "4e", 0.2218, 0.6028, 0.9808], ["P", "4e", 0.3192, 0.037, 0.7994], ["S", "4e", 0.116, 0.7059, 0.1128], ["S", "4e", 0.1211, 0.5546, 0.7938], ["S", "4e", 0.164, 0.5288, 0.4245], ["S", "4e", 0.2474, 0.0525, 0.5788], ["S", "4e", 0.3486, 0.1942, 0.8514], ["S", "4e", 0.4084, 0.6718, 0.9303], ["S", "4e", 0.4939, 0.5563, 0.3132]]}}, "notes_on_the_results": {"notes": ["Through its 8 S, Tl shares edges with 3 Tl, 2 Bi and 2 P, and corners with 3 Bi and 5 P. Through its 7 S, Bi shares edges with 2 Tl and 3 P, and corners with 3 Tl, 2 Bi and 1 P. Through its 4 S, P1 shares edges with 2 Bi, and corners with 4 Tl and 1 P (P–S–P 112°). Through its 4 S, P2 shares edges with 2 Tl and 1 Bi, and corners with 1 Tl, 1 Bi and 1 P (P–S–P 112°).", "The formation energy is relative to hcp Tl, rhombohedral Bi, black P (measured enthalpies usually start from red P or else from white P, which lies higher) and orthorhombic S₈.", "The relaxed crystal is itself among the listed phases, one from the Materials Project, and the Materials Project or the COD lists a sample in its space group.", "No moments survive from a start with parallel spins.", "The band gap is indirect, from the zone-boundary point k = (0.5, 0, 0) to a point near k = (0.12, 0.08, 0.27). The least direct gap lies at the zone-boundary point k = (0.5, 0, 0). Here k is in the reciprocal axes of the conventional cell.", "Its band edges weren't searched for again with spin–orbit coupling, so its gap with that may be too wide."]}, "run_times": {"relaxation_and_ground_state": ["The learned potential PET-MAD, first guess at the structure, which DFT may not use (44 atoms): 11 s on 4 vCPUs (Intel Xeon).", "r²SCAN single point (44 atoms, 8 k-points, spin-polarised): 16 s on 16 vCPUs (AMD EPYC).", "r²SCAN single point (44 atoms, 8 k-points): 35 s on 4 vCPUs (AMD EPYC).", "r²SCAN relaxation, 2 runs (44 atoms): 19 s (36 k-points, 2 steps) and 70 s (8 k-points, 12 steps) on 16 vCPUs.", "r²SCAN single point with band energies, 3 runs (44 atoms, 8 k-points): from 21 s (bands at 11 k-points) to 54 s (bands at 56 k-points) on 16 vCPUs (AMD EPYC), summing to 1.8 min.", "r²SCAN+SOC single point with band energies (44 atoms, 8 k-points, bands at 13 k-points): 48 s on 16 vCPUs (AMD EPYC).", "Together these used 72 vCPU-minutes."]}}